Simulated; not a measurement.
{"formula": "Al2O3", "space_group": "Pnnm", "property": "spin–orbit splittings at the band edges", "method": {"name": "r²SCAN with spin–orbit coupling", "program": "dft", "known_error": "In our tests on 11 semiconductors with no atom heavier than tellurium, r²SCAN's split-off energies were typically 5% under the measured ones (in Carrier and Wei, arXiv:cond-mat/0403409), while its gaps are usually too narrow, and its spin splittings have had only one test against measurement (Sakano et al., arXiv:1205.3005)."}, "notes": ["The bands, and so the gap, were made self-consistent with spin–orbit coupling, with no atom moved.", "The crystal has an inversion, which with time reversal keeps every level twofold, so no band's spins are split.", "The remaining notes are on the crystal's structure and ground state.", "The gap in r²SCAN is typically 20 to 30% too narrow, by our tests."], "caution": "The crystal's structure or ground state is in some doubt; see the notes after the results.", "structure": {"cell": {"a": 4.629, "b": 9.611, "c": 2.996}, "sites": [["Al", "4g", -0.0846, 0.1692, 0], ["O", "2a", 0, 0, 0], ["O", "4g", 0.2332, 0.2773, 0]], "relaxed_in": "r²SCAN", "starting_structure": "a calculated one from the Materials Project"}, "values": {"r²SCAN_gap_without_the_coupling_eV": 4.12, "r²SCAN_gap_with_the_coupling_eV": 4.12, "valence_top_at": "Γ", "conduction_bottom_at": "Γ", "valence_spin_splitting_meV": 0, "valence_spin_splitting_coefficient_α_eV_Å": 0, "conduction_spin_splitting_meV": 0, "conduction_spin_splitting_coefficient_α_eV_Å": 0}, "measured": ["Measured on Al2O3 (α, R-3c): band gap 8.7 eV (single crystal).", "Measured on Al2O3 (α (sapphire), R-3c): band gap 8.8 eV.", "Measured on Al2O3 (phase not stated): band gap 8.8 eV (approximate)."], "ground_state": {"method": "r²SCAN", "program": "dft", "energy_above_hull_meV_per_atom": 134, "magnetic_order": "none"}, "notes_on_the_results": {"notes": ["Without the coupling, neither edge is a threefold level that lies clear of the other bands, so no split-off energy is given.", "The remaining notes are on the crystal's structure and ground state.", "The crystal's relaxation moved far from the starting structure.", "The crystal lies 134 meV per atom above another structure of this formula, a measured one (COD 2300448) in space group R-3c."]}, "run_times": {"this_property": ["r²SCAN+SOC single point with band energies (10 atoms, 64 k-points, with a search for the band edges over many further k-points): 7 s on 16 vCPUs (Intel Xeon)."]}}